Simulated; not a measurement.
{"formula": "KNaCa2Br6", "space_group": "R3", "property": "relaxed structure and formation energy", "method": {"name": "r²SCAN+rVV10", "program": "dft"}, "notes": ["A learned potential took the relaxation's first steps, and DFT finished it. No distortion of lower symmetry was looked for, except any that an order of spins or orbitals brings, so the crystal may be unstable against one.", "The hull is built from a list of measured and predicted phases of these elements, in the same method. Most of those were relaxed by a learned potential and then loosely by DFT, which in a few left the potential's cell as it was.", "A label such as Ca1 counts that element's sites, in the structure's order.", "The formation energy is relative to bcc K, bcc Na, fcc Ca and solid Br₂.", "Our list of phases has no other structure of this formula, so none was compared.", "The gap of a halide in r²SCAN+rVV10 is typically 25 to 35% too narrow, by our tests."], "structure": {"cell": {"a": 7.554, "c": 19.697}, "sites": [["K", "3a", 0, 0, 0], ["Na", "3a", 0, 0, 0.4849], ["Ca", "3a", 0, 0, 0.2842], ["Ca", "3a", 0, 0, 0.7904], ["Br", "9b", 0.0111, 0.3676, 0.5441], ["Br", "9b", 0.0152, 0.6084, 0.0459]], "relaxed_in": "r²SCAN+rVV10", "before_relaxation": {"source": "a calculated one from the Alexandria database", "space_group": "R3", "cell": {"a": 7.672, "c": 20.123}, "sites": [["K", "3a", 0, 0, 0], ["Na", "3a", 0, 0, 0.4862], ["Ca", "3a", 0, 0, 0.2839], ["Ca", "3a", 0, 0, 0.7911], ["Br", "9b", 0.0101, 0.3711, 0.5438], ["Br", "9b", 0.0152, 0.6045, 0.046]]}}, "values": {"formation_energy_eV_per_atom": -2.121, "energy_above_hull_meV_per_atom": 31, "cohesive_energy_eV_per_atom": 3.66, "band_gap_eV": 5.24, "gap_is_direct": true, "least_direct_gap_eV": 5.24, "density_g_per_cm3": 3.18, "volume_Å3_per_atom": 32.45, "magnetic_order": "none", "dimensions_of_bonding": 3, "is_polar": true, "nearest_neighbours_Å": {"Ca–Br": 2.85, "Na–Br": 2.97, "K–Br": 3.15}, "neighbours": {"K": "6 Br (3 at 3.15 and 3 at 3.37 Å) [KBr₆ octahedron, angles 74 to 112°]", "Na": "6 Br (3 at 2.97 and 3 at 3.04 Å) [NaBr₆ octahedron, angles 78 to 106°]", "Ca1": "6 Br (3 at 2.87 and 3 at 2.90 Å) [CaBr₆ octahedron, angles 83 to 97°]", "Ca2": "6 Br (3 at 2.85 and 3 at 2.91 Å) [CaBr₆ octahedron, angles 84 to 94°]", "Br1": "2 Ca at 2.87 and 2.91 Å, 1 Na at 2.97 Å and 1 K at 3.37 Å", "Br2": "2 Ca at 2.85 and 2.90 Å, 1 Na at 3.04 Å and 1 K at 3.15 Å"}, "shortest_distances_of_other_pairs_Å": {"Na–Ca": 3.95}, "lowest_mixture_of_other_formulas": [{"formula": "KCaBr3", "space_group": "Cmcm", "share_of_atoms": 0.5, "formation_energy_eV_per_atom": -2.205, "structure_is_from": "the Materials Project"}, {"formula": "CaBr2", "space_group": "R-3m", "share_of_atoms": 0.3, "formation_energy_eV_per_atom": -2.298, "structure_is_from": "Alexandria"}, {"formula": "NaBr", "space_group": "Fm-3m", "share_of_atoms": 0.2, "formation_energy_eV_per_atom": -1.8, "structure_is_from": "the Materials Project"}], "energy_above_that_mixture_meV_per_atom": 31}, "notes_on_the_results": {"notes": ["Through its 6 Br, Na shares a face with 1 Ca, edges with 3 Ca, and corners with 3 Ca. Through its 6 Br, Ca1 shares a face with 1 Na, and corners with 3 Na and 6 Ca (Ca–Br–Ca 137 to 148°). Through its 6 Br, Ca2 shares edges with 3 Na, and corners with 6 Ca (Ca–Br–Ca 137 to 148°). That count leaves out K.", "The CaBr₂ in the mixture lies 7 meV per atom below a measured form, which is in space group Pnnm (COD 4031227).", "No moments survive from a start with parallel spins.", "The band gap is direct, at Γ."], "on_the_method": {"known_error": "On compounds with a large volume per atom in our tests, it missed measured formation enthalpies by 0.06 eV per atom and volumes by 1.7% on average. Its competing phases and elements may have used any of our builds. Put on one zero, their energies agreed within 0.13 meV per atom in nine of ten, but about one magnetic run in fifty ended in another state."}}, "run_times": {"relaxation_and_ground_state": ["The learned potential PET-MAD, first guess at the structure, which DFT may not use (10 atoms): 10 s on 4 vCPUs (AMD EPYC).", "r²SCAN+rVV10 single point, 2 runs (10 atoms): 17 s (3×3×3 k-mesh, spin-polarised) and 18 s (5×5×5 k-mesh) on 4 vCPUs (Intel Xeon).", "r²SCAN+rVV10 relaxation (10 atoms, 3×3×3 k-mesh, 5 steps): 9 s on 4 vCPUs (Intel Xeon).", "r²SCAN+rVV10 single point with band energies (10 atoms, 3×3×3 k-mesh, bands at 50 k-points): 13 s on 16 vCPUs (Intel Xeon).", "r²SCAN+rVV10 single point with band energies (10 atoms, 3×3×3 k-mesh, bands at 3 k-points): 7 s on 4 vCPUs (Intel Xeon).", "Together these used 7.5 vCPU-minutes."]}}